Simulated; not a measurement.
{"formula": "MnCO3", "space_group": "R-3c", "property": "the elastic constants, and the bulk, shear and Young's moduli, in HSE06+D3", "method": {"name": "small strains in HSE06, starting from the crystal as relaxed in HSE06+D3", "program": "dft", "run_in": "HSE06+D3", "as_run": ["The DFT code strained the relaxed crystal in HSE06+D3. Its stresses aren't corrected for its coarse k-mesh, since we make no such correction for a magnetic insulator."], "by_quantity": ["bulk modulus: HSE06+D3, Hill's mean"], "in_general": "The crystal is relaxed in HSE06, with D3 dispersion if its ground state is in HSE06+D3 or has layers, chains or molecules, and strained slightly along each independent direction, in its magnetic order. Each cell's atoms are relaxed on a coarse k-mesh, and r²SCAN's change of stress on a fine one corrects for that, except in magnetic, correlated or nearly gapless insulators. The moduli are Hill's means at 0 K. The DFT code relaxes the crystal and each strained cell's atoms, and gives the stresses. Our own scripts combine them and fit the constants."}, "notes": ["The DFT code strained the relaxed crystal in HSE06+D3. Its stresses aren't corrected for its coarse k-mesh, since we make no such correction for a magnetic insulator."], "caution": "Some of these results are doubtful; see the notes after them.", "values": {"bulk_modulus_in_HSE06+D3_in_GPa": 115, "shear_modulus_in_HSE06+D3_in_GPa": 49, "Young's_modulus_in_HSE06+D3_in_GPa": 129}, "structure": {"cell": {"a": 4.754, "c": 15.512}, "sites": [["Mn", "6b", 0, 0, 0], ["C", "6a", 0, 0, 0.25], ["O", "18e", 0.2688, 0, 0.25]], "relaxed_in": "HSE06+D3", "starting_structure": "a measured one from the Crystallography Open Database"}, "notes_on_the_results": {"notes": ["Elastic constants in GPa (atoms relaxed under strains of about 1%, x along a and y in the plane of a and b): C₁₁ = 227, C₁₂ = 97.6, C₁₃ = 77.5, C₃₃ = 129, C₄₄ = 44.9, C₁₄ = 19.2.", "A polycrystal, by Hill's mean: bulk modulus 115 GPa, shear modulus 49.1 GPa, Young's modulus 129 GPa, Poisson's ratio 0.31."], "on_the_method": {"caveats": ["D3's coefficients change steeply with this crystal's size, which may have given it a false cell, energy, modulus or magnetic order."]}}, "run_times": {"this_calculation": ["HSE06+D3 relaxation in a fixed cell for the elastic constants, 5 runs (10 atoms, 36 k-points, spin-polarised): from 58 s (2 steps) to 3.6 min (7 steps) on 16 vCPUs, summing to 12 min."]}}